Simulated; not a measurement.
{"formula": "Cs2NaAmCl6", "space_group": "Fm-3m", "property": "refractive index and optical absorption", "method": {"name": "r²SCAN+rVV10 by independent particles, moved to HSE06's gap, without excitons, local fields, phonons or spin–orbit coupling", "program": "dft", "known_error": "We have no test on magnets, and in our tests on 54 other crystals with direct gaps over 1.2 eV, it missed the refractive index measured below the gap by 3% on average."}, "notes": ["Spin–orbit coupling, which is left out, splits a partly filled f shell, and may change the gap and this spectrum markedly.", "The onsets share the error of HSE06's gap. We have no test on such magnets, and in our tests on four magnetic dioxides of actinides HSE06 missed the measured gap by 0.3 eV on average.", "The remaining notes are on the crystal's structure and ground state.", "Nearly all the compounds of Am from which the hull is built are copies of like elements' compounds, so a missing competing phase is likelier than usual.", "A partly filled 5f shell has several states in r²SCAN, and a calculation can end in one that is up to 0.1 eV per atom above the lowest, with another gap and another ranking of the magnetic orders. In our tests against measurement, r²SCAN bound trivalent americium too weakly, by about 0.8 eV for each Am atom, and tetravalent by 0.4. So it can make americium divalent where it really isn't.", "The ground state's moments on americium are the spins alone, without the orbital moments that spin–orbit coupling brings. In trivalent americium, the usual kind, the orbital moment cancels the spin, so americium may really have no moment.", "r²SCAN puts the filled 5f levels of americium too high and the empty ones too low, so the real gap may be much wider than r²SCAN's, as it was by 1.5 to 2 eV in our tests of three dioxides.", "With spin–orbit coupling a gap in r²SCAN+rVV10 is usually too narrow, so it needn't be nearer the real one than the gap without.", "r²SCAN+rVV10 can choose the wrong magnetic order, or give one to a crystal that really has none."], "caution": "Some of these results are doubtful; see the notes after them.", "structure": {"cell": {"a": 10.763}, "sites": [["Cs", "8c", 0.25, 0.25, 0.25], ["Na", "4a", 0, 0, 0], ["Am", "4b", 0.5, 0.5, 0.5], ["Cl", "24e", 0.2504, 0, 0]], "relaxed_in": "r²SCAN+rVV10", "starting_structure": "a guess, made by putting other elements into another crystal's structure, with its cell estimated from like compounds, by learned potentials and a fit to DFT's volumes"}, "values": {"refractive_index_at_long_wavelengths": 1.64, "electronic_permittivity": 2.69, "refractive_index_at_589_nm": 1.66, "abbe_number": 39, "onset_of_direct_absorption_at_1_per_μm_eV": 3.11, "onset_above_band_gap_eV": 0.1, "onset_of_direct_absorption_at_10_per_μm_eV": 6.74, "direct_absorption_at_589_nm_per_μm": 0, "efficiency_of_an_ideal_solar_cell_0.5_μm_thick_by_direct_absorption_percent": 1.4}, "ground_state": {"method": "r²SCAN+rVV10", "program": "dft", "energy_above_hull_meV_per_atom": 0, "magnetic_order": "ferromagnetic", "kind_of_order_is_decided_in_this_method": false}, "notes_on_the_results": {"notes": ["Every transition is moved up by 2.42 eV, which makes the least direct gap 3.08 eV, as in HSE06. The band gap in HSE06 is 3.01 eV, and without phonons nothing is absorbed between the two.", "The transition across r²SCAN+rVV10's least direct gap, at L, is forbidden or nearly so: its Kane energy 2|p|²/m is under 0.01 eV. No transition at that point up to 3.0 eV higher has a mean Kane energy of 1 eV.", "The polarisations' onsets lie close together: their spread, from where one reaches 1 per μm to where all do, is 0.01 eV.", "Up to 10 eV, the mean ε₂, smoothed by 0.1 eV, has 6 peaks, of which the lowest in energy and the most prominent are 0.23 at 3.2 eV, 1.1 at 7.4 eV, 2.2 at 9.2 eV and 3.1 at 9.8 eV.", "Sunlight (AM1.5G) offers 1.8 mA/cm² above the band gap of 3.01 eV, of which a film 500 nm thick on a mirror, with no reflection at its front, absorbs 0.6 by direct transitions. With only the radiative loss of a perfect absorber with that gap, a film's efficiency would be 1.4%. That is as uncertain as the absorption near the edge.", "The shift exceeds the gap that it corrects, so the strength of the absorption near the edge is uncertain. Where that absorption is strong, the index is uncertain too, even at long wavelengths. In a magnet one shift for all transitions is crude, and those within an ion's own shell, which colour many such crystals, are missing. Its magnetic order, with its orbitals, has less symmetry than the given structure, and so adds to any difference between polarisations. Domains, or warmth, would average that part out. With Am, spin–orbit coupling could lower the edge by anything from almost nothing to about 1.2 eV, and no value from this spectrum is corrected for that. If p, d or f levels of Am form a band edge, spin–orbit coupling mixes them, which can brighten a weak or forbidden transition, though not one that parity forbids. r²SCAN+rVV10 misplaces the f levels of Am, so the transitions from or to them are unreliable.", "The order of its spins splits polarisations that the given structure makes alike, so the spread of the onsets is unsure, and the birefringence may owe something to that order.", "The remaining notes are on the crystal's structure and ground state.", "The magnetic order is undecided, since the lowest states are too close to rank with confidence.", "A distortion to a lower symmetry strains the crystal by up to 0.9% and shifts atoms by up to 0.02 Å, which is averaged out in the structure that is given."]}, "run_times": {"this_property": ["HSE06 single point with band energies, 2 runs (10 atoms, 3×3×3 k-mesh, bands at 3 k-points, spin-polarised): 90 s to 2.8 min each on 16 vCPUs (Intel Xeon).", "PBEsol+U single point, 2 runs (10 atoms, 2×2×2 k-mesh, spin-polarised): 5 to 9 s each on 4 vCPUs (Intel Xeon).", "PBEsol+U search for the lowest filling of the orbitals (10 atoms, 2×2×2 k-mesh, spin-polarised, light settings): 21 s on 4 vCPUs (Intel Xeon).", "r²SCAN+rVV10 single point with independent-particle optics (10 atoms, 5×5×5 k-mesh, 67 empty bands, k·p interpolation between the k-points, spin-polarised): 10 min on 4 vCPUs (Intel Xeon).", "r²SCAN+rVV10 single point with independent-particle optics (10 atoms, 5×5×5 k-mesh, 1 k-point for the optics, 29 empty bands, spin-polarised): 29 s on 16 vCPUs (Intel Xeon).", "Together these used 2.0 vCPU-hours."]}}